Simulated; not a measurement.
{"formula": "C6H4Br2S", "space_group": "P2_1/c", "property": "spin–orbit splittings at the band edges", "method": {"name": "r²SCAN with spin–orbit coupling", "program": "dft", "known_error": "In our tests on 11 semiconductors with no atom heavier than tellurium, r²SCAN's split-off energies were typically 5% under the measured ones (in Carrier and Wei, arXiv:cond-mat/0403409), while its gaps are usually too narrow, and its spin splittings have had only one test against measurement (Sakano et al., arXiv:1205.3005)."}, "notes": ["The bands, and so the gap, were made self-consistent with spin–orbit coupling, with no atom moved.", "The crystal has an inversion, which with time reversal keeps every level twofold, so no band's spins are split.", "Coordinates of k are in the reciprocal axes of the conventional cell.", "The remaining notes are on the crystal's structure and ground state.", "In a crystal of molecules, the gap in r²SCAN+rVV10 was typically 35 to 45% narrower than by G₀W₀ in our tests."], "values": {"r²SCAN_gap_without_the_coupling_eV": 2.76, "r²SCAN_gap_with_the_coupling_eV": 2.75, "valence_top_at": "zone-boundary point k = (0.5, 0, 0)", "conduction_bottom_at": "near k = (0.5, 0.17, 0)", "valence_spin_splitting_meV": 0, "valence_spin_splitting_coefficient_α_eV_Å": 0, "conduction_spin_splitting_meV": 0, "conduction_spin_splitting_coefficient_α_eV_Å": 0}, "structure": {"cell": {"a": 9.603, "b": 7.061, "c": 11.358, "beta": 109.79}, "sites": [["C", "4e", 0.0489, 0.1927, 0.4292], ["C", "4e", 0.0977, 0.7461, 0.0776], ["C", "4e", 0.1755, 0.2466, 0.0229], ["C", "4e", 0.2296, 0.7061, 0.1635], ["C", "4e", 0.2813, 0.0741, 0.4056], ["C", "4e", 0.3075, 0.1871, 0.5089], ["H", "4e", 0.101, 0.6642, 0.5006], ["H", "4e", 0.171, 0.1584, 0.0995], ["H", "4e", 0.361, 0.0051, 0.3719], ["H", "4e", 0.417, 0.2212, 0.5725], ["S", "4e", 0.0965, 0.0488, 0.3248], ["Br", "4e", 0.2573, 0.5508, 0.3042], ["Br", "4e", 0.4063, 0.6907, 0.6526]], "relaxed_in": "r²SCAN+rVV10", "starting_structure": "a measured one from the Crystallography Open Database"}, "ground_state": {"method": "r²SCAN+rVV10", "program": "dft", "energy_above_hull_meV_per_atom": 248, "magnetic_order": "none"}, "notes_on_the_results": {"notes": ["Without the coupling, neither edge is a threefold level that lies clear of the other bands, so no split-off energy is given."]}, "run_times": {"this_property": ["r²SCAN single point (52 atoms, 18 k-points): 21 s on 4 vCPUs (Intel Xeon 6975P-C).", "r²SCAN single point (52 atoms, 60 k-points): 15 s on 16 vCPUs (Intel Xeon).", "r²SCAN single point with band energies (52 atoms, 18 k-points, bands at 61 k-points): 34 s on 16 vCPUs (Intel Xeon).", "r²SCAN single point with band energies, 2 runs (52 atoms, 18 k-points): 47 s (bands at 21 k-points) and 52 s (bands at 23 k-points) on 4 vCPUs (Intel Xeon 6975P-C).", "r²SCAN+SOC single point with band energies (52 atoms, 18 k-points, with a search for the band edges over many further k-points): 26 s on 16 vCPUs (AMD EPYC).", "Together these used 28 vCPU-minutes."]}}